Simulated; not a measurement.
{"material": "amorphous SiO₂/largely crystalline HfO₂ with an oxide layer of 50% Gd and 50% Sm", "family": "dipole layers between amorphous silica and largely crystalline hafnia", "design": {"dopant": "Sm", "codopant": "Gd", "share": 50}, "added_cations_1e14_per_cm2": {"Gd": 3.63, "Sm": 3.63}, "method": "Learned potentials made this structure. NEP89 quenched the two films, and PET-MAD relaxed them, and then, with every mass set to 25 u, melted the middle of the stack at 5000 K, held it at 3200 K for 4.5 ps, cooled it to 1400 K in 9 ps and then to 100 K, and relaxed it. r²SCAN in VASP at 420 eV (PAW, Γ point, dipole correction) then relaxed it for up to 12 steps, towards 0.12 eV/Å. Atoms tagged 0 stayed where the potentials put them, and those tagged 2 moved as one body. A threshold shift is the vacuum step of a blank, which is the same stack with a layer of HfO₂, less this stack's. The learned potential is poor for open 4f shells, so it melted Y in place of Gd, and only the DFT relaxation tells the two apart. There Gd is trivalent, with its 4f electrons held in the core, so their levels are left out of the gap. The learned potential is poor for open 4f shells, so it melted Y in place of Sm, and only the DFT relaxation tells the two apart. There Sm is trivalent, with its 4f electrons held in the core, so their levels are left out of the gap. Our DFT code has no PAW file of Eu, Gd or Yb with 4f in the core, so VASP calculated these cells. The undoped ones are our DFT code's.", "check_against_measurements": "This method missed its check: for six elements, differences between mean shifts were 0.32 V off, where 0.25 was allowed and predicting no change gives 0.44. That supports a large change's direction, and not its size. The other quantities are unchecked. Measured with Gd alone, in other stacks: about −0.35 V from a cap of unknown dose, though +0.11 V without the gate's silicon overlayer (Caraveo-Frescas et al., Applied Physics Letters, 2012). No measured shift was compared for Sm.", "limits": "There is no silicon channel, gate metal or fixed charge, and the layer was put at the interface by hand. The potentials have no explicit long-range electrostatics. PET-MAD's energies favour large dipoles more than r²SCAN's do, so it probably exaggerates differences between layers. The slab's free faces can set its gap. The melt's height is fixed by an assumed volume for each oxide, which the added thickness mostly repeats.", "note": "This is one small glass. Its step scatters from glass to glass by 0.6 to 1.2 V, depending on the layer, so only the mean of many is a prediction. A state's shares are of its weight inside VASP's PAW spheres, and another division would give other shares.", "caution": "Some of these results are doubtful; see the notes after them.", "zero_of_the_shifts": "The blank only adds HfO₂ to HfO₂, which should shift nothing, yet its vacuum step lies 0.26 ± 0.05 V from that of the stack with no layer, for an unknown cause. So the zero of these shifts is unsure by about that much, and those from the blank were mostly more negative than the measured ones.", "threshold_shift_of_all_cells_V": {"mean": -0.564, "standard_error": 0.083, "cells": 127, "mean_from_the_stack_with_no_layer": -0.296}, "r2SCAN": {"vacuum_step_hafnia_less_silica_eV": -1.712, "slab_gap_eV": 3.973, "highest_filled_state_shares": {"O": 0.95, "Si": 0.01, "Hf": 0.01, "Gd": 0.02, "Sm": 0.01}, "lowest_empty_state_shares": {"O": 0.16, "Si": 0.0, "Hf": 0.84, "Gd": 0.0, "Sm": 0.0}, "threshold_shift_V": -0.216, "largest_force_left_eV_per_angstrom": 0.196, "dopants": {"Gd": {"effective_coordination_number": 5.33, "oxygen_bond_angstrom": 2.343, "share_of_its_oxygens_on_Si": 0.35, "share_of_its_oxygens_on_Hf": 0.65}, "Sm": {"effective_coordination_number": 5.6, "oxygen_bond_angstrom": 2.316, "share_of_its_oxygens_on_Si": 0.57, "share_of_its_oxygens_on_Hf": 0.57}}, "Si_O_Si_bridges": 42, "oxygens_on_one_Si": 12, "O_O_bonds": 0}, "structure_from_the_learned_potentials": {"cell_angstrom": [10.5, 10.5, 29.0], "elements": "O O O O Si O O Si Si Si O O Si O O O O Si Si O O O O O Si Si O Si O O O O O Si Si Si O Si Si Si Si O O O O O O Si O O O O O O O O O O Si Si Si O O Si O O Si O O O Si O O O O O Hf O O Hf O O O O Hf O O O O O O O Hf O Hf O Hf O O Hf O O Hf Hf Hf Hf O Hf Hf O O Hf O O Hf O O O O O O Hf Hf O Hf O O O O O Hf Hf Hf O O Hf O Hf O O Hf O O O O Gd Gd O O O Sm O O O O Sm Sm O Sm O O Gd O Gd", "tags": "10110100000110001001000101100101011111111000110110010101111011101001000121111222212212211111221112221112111221121212212121112112121222221221122211111111111111111111", "positions_angstrom": [[2.379, 6.681, 10.203], [8.428, 9.501, 7.312], [1.858, 1.093, 11.899], [6.287, 5.595, 13.76], [6.46, 1.243, 5.835], [8.771, 8.472, 12.052], [7.334, 5.438, 5.552], [0.918, 10.482, 6.349], [5.293, 10.36, 8.08], [8.407, 6.592, 6.01], [3.147, 2.494, 5.918], [6.893, 3.9, 11.629], [7.476, 8.117, 11.219], [2.041, 4.934, 5.888], [6.105, 4.55, 7.802], [6.341, 0.931, 7.428], [5.193, 10.413, 9.68], [0.314, 2.493, 8.162], [7.405, 8.448, 8.007], [1.953, 9.916, 9.941], [0.814, 1.424, 7.072], [8.409, 8.034, 5.18], [5.873, 8.886, 7.618], [4.629, 7.912, 10.145], [0.693, 5.272, 6.756], [4.929, 9.324, 10.839], [5.6, 1.649, 12.094], [3.574, 0.929, 5.963], [9.287, 2.164, 8.555], [5.384, 2.842, 9.693], [3.861, 0.274, 7.439], [3.96, 6.506, 12.269], [2.281, 0.068, 5.451], [0.589, 9.508, 9.154], [1.579, 6.372, 15.147], [7.208, 5.25, 12.46], [7.546, 6.503, 17.856], [0.927, 6.51, 9.529], [9.143, 1.419, 10.01], [9.837, 4.718, 14.265], [2.165, 10.026, 11.561], [7.872, 6.982, 7.503], [10.147, 10.115, 5.401], [5.003, 0.852, 5.165], [6.254, 9.12, 11.8], [0.212, 8.015, 9.66], [0.218, 3.897, 7.421], [6.353, 2.487, 10.974], [1.796, 3.518, 12.079], [9.927, 5.966, 5.985], [1.153, 6.205, 7.984], [7.154, 6.528, 11.45], [7.592, 0.254, 5.175], [1.325, 8.97, 12.394], [3.555, 4.084, 7.929], [7.605, 1.532, 10.455], [5.304, 8.988, 14.773], [4.641, 5.302, 9.931], [1.135, 2.402, 11.143], [6.264, 4.364, 6.17], [3.912, 6.532, 10.68], [9.87, 10.469, 9.681], [0.01, 5.722, 10.551], [4.898, 4.13, 8.842], [10.01, 2.112, 11.225], [6.743, 2.852, 5.72], [3.355, 4.049, 6.303], [1.3, 2.497, 9.49], [0.94, 9.397, 7.553], [4.732, 4.597, 5.615], [8.635, 9.6, 5.702], [7.54, 8.45, 9.625], [4.464, 9.481, 22.019], [7.571, 2.297, 18.214], [2.743, 7.902, 20.178], [0.372, 8.307, 19.136], [0.577, 4.549, 17.601], [7.233, 0.735, 23.779], [1.935, 9.48, 21.813], [0.693, 2.482, 23.402], [7.232, 7.737, 23.791], [0.662, 6.361, 16.472], [7.232, 4.23, 23.785], [4.789, 4.236, 23.828], [4.583, 0.152, 18.631], [4.789, 7.73, 23.83], [4.468, 2.484, 22.014], [4.805, 2.302, 18.379], [5.968, 0.66, 19.993], [0.004, 9.723, 16.278], [3.37, 4.066, 20.187], [7.981, 9.421, 17.822], [5.938, 2.482, 23.408], [9.711, 9.481, 22.022], [6.238, 8.61, 16.612], [0.424, 6.006, 13.976], [9.499, 2.254, 19.236], [4.79, 0.734, 23.83], [7.184, 5.99, 21.83], [5.936, 9.481, 23.411], [9.935, 5.849, 18.823], [5.575, 8.89, 18.757], [1.863, 9.768, 15.921], [0.687, 5.982, 23.404], [2.239, 2.587, 19.543], [1.649, 9.706, 19.677], [0.672, 1.0, 19.44], [3.349, 7.732, 22.299], [5.932, 5.983, 23.411], [2.66, 9.918, 17.817], [0.524, 3.671, 19.563], [8.596, 7.734, 22.312], [8.574, 0.699, 20.199], [7.182, 9.483, 21.826], [6.432, 2.702, 19.753], [4.466, 5.984, 22.011], [10.045, 4.236, 23.832], [5.708, 4.08, 16.539], [1.986, 7.735, 23.777], [8.412, 3.887, 20.165], [9.712, 5.985, 22.018], [1.232, 6.573, 19.856], [7.324, 9.57, 19.671], [3.169, 0.711, 20.118], [3.352, 4.233, 22.296], [7.511, 1.445, 15.179], [10.082, 2.678, 17.323], [1.939, 2.484, 21.813], [5.198, 6.857, 16.437], [1.986, 4.229, 23.77], [5.983, 2.128, 16.392], [3.354, 0.732, 22.296], [8.6, 4.234, 22.311], [10.046, 0.733, 23.831], [9.715, 2.486, 22.018], [0.691, 9.48, 23.403], [8.222, 7.75, 20.214], [8.603, 0.733, 22.308], [1.986, 0.73, 23.767], [9.163, 4.837, 15.73], [7.808, 5.814, 19.612], [1.936, 5.988, 21.817], [10.043, 7.73, 23.835], [7.188, 2.488, 21.824], [3.783, 9.828, 11.876], [4.228, 4.773, 18.068], [5.865, 0.406, 13.76], [2.731, 5.242, 14.995], [2.307, 3.368, 17.655], [8.763, 5.058, 13.078], [10.492, 7.296, 12.074], [2.169, 5.773, 18.416], [5.493, 0.157, 16.857], [1.617, 1.02, 15.072], [7.818, 7.811, 15.689], [4.443, 6.992, 14.262], [7.091, 5.636, 15.859], [4.64, 1.922, 14.884], [9.394, 7.828, 17.299], [2.251, 7.874, 15.023], [0.148, 3.297, 14.365], [9.796, 1.488, 15.566], [6.035, 4.7, 19.441], [2.472, 2.891, 14.035]]}, "structure_after_r2SCAN": {"cell_angstrom": [10.5, 10.5, 29.0], "elements": "O O O O Si O O Si Si Si O O Si O O O O Si Si O O O O O Si Si O Si O O O O O Si Si Si O Si Si Si Si O O O O O O Si O O O O O O O O O O Si Si Si O O Si O O Si O O O Si O O O O O Hf O O Hf O O O O Hf O O O O O O O Hf O Hf O Hf O O Hf O O Hf Hf Hf Hf O Hf Hf O O Hf O O Hf O O O O O O Hf Hf O Hf O O O O O Hf Hf Hf O O Hf O Hf O O Hf O O O O Gd Gd O O O Sm O O O O Sm Sm O Sm O O Gd O Gd", "tags": "10110100000110001001000101100101011111111000110110010101111011101001000121111222212212211111221112221112111221121212212121112112121222221221122211111111111111111111", "positions_angstrom": [[2.217, 6.624, 10.2], [8.428, 9.501, 7.312], [1.891, 1.173, 11.889], [5.84, 5.268, 13.499], [6.46, 1.243, 5.835], [8.718, 8.374, 12.081], [7.334, 5.438, 5.552], [0.918, 10.482, 6.349], [5.293, 10.36, 8.08], [8.407, 6.592, 6.01], [3.147, 2.494, 5.918], [6.846, 3.792, 11.394], [7.44, 8.005, 11.21], [2.041, 4.934, 5.888], [6.105, 4.55, 7.802], [6.341, 0.931, 7.428], [5.195, 10.396, 9.678], [0.314, 2.493, 8.162], [7.405, 8.448, 8.007], [1.881, 9.906, 9.974], [0.814, 1.424, 7.072], [8.409, 8.034, 5.18], [5.873, 8.886, 7.618], [4.448, 7.931, 9.949], [0.693, 5.272, 6.756], [4.864, 9.249, 10.756], [5.552, 1.551, 12.022], [3.574, 0.929, 5.963], [9.287, 2.164, 8.555], [5.298, 2.769, 9.614], [3.861, 0.274, 7.439], [3.807, 6.619, 12.099], [2.281, 0.068, 5.451], [0.545, 9.491, 9.139], [1.242, 6.036, 15.078], [6.959, 5.07, 12.348], [7.107, 6.195, 17.622], [0.778, 6.483, 9.498], [9.098, 1.373, 9.967], [9.575, 4.364, 14.229], [2.139, 10.091, 11.571], [7.872, 6.982, 7.503], [10.147, 10.115, 5.401], [5.003, 0.852, 5.165], [6.15, 8.946, 11.741], [0.132, 8.007, 9.632], [0.218, 3.897, 7.421], [6.281, 2.349, 10.866], [1.62, 3.567, 12.117], [9.927, 5.966, 5.985], [1.153, 6.205, 7.984], [7.118, 6.42, 11.46], [7.592, 0.254, 5.175], [1.284, 9.129, 12.498], [3.555, 4.084, 7.929], [7.549, 1.422, 10.362], [4.845, 8.671, 14.722], [4.602, 5.305, 9.91], [1.061, 2.447, 11.135], [6.264, 4.364, 6.17], [3.785, 6.548, 10.53], [9.816, 10.432, 9.639], [-0.166, 5.708, 10.507], [4.898, 4.13, 8.842], [9.962, 2.04, 11.198], [6.743, 2.852, 5.72], [3.355, 4.049, 6.303], [1.281, 2.519, 9.497], [0.94, 9.397, 7.553], [4.732, 4.597, 5.615], [8.635, 9.6, 5.702], [7.519, 8.383, 9.628], [3.977, 9.123, 21.739], [7.091, 1.95, 17.978], [2.288, 7.544, 19.922], [-0.079, 7.983, 18.936], [0.097, 4.184, 17.39], [6.746, 0.376, 23.499], [1.448, 9.121, 21.533], [0.206, 2.123, 23.121], [6.746, 7.379, 23.511], [0.359, 6.125, 16.389], [6.746, 3.872, 23.505], [4.302, 3.877, 23.548], [4.144, -0.183, 18.387], [4.302, 7.371, 23.55], [3.981, 2.125, 21.734], [4.357, 1.953, 18.138], [5.521, 0.326, 19.74], [-0.335, 9.375, 15.979], [2.921, 3.682, 19.935], [7.519, 9.105, 17.59], [5.451, 2.124, 23.128], [9.224, 9.122, 21.742], [5.822, 8.218, 16.481], [0.137, 5.615, 13.89], [9.063, 1.886, 19.013], [4.304, 0.376, 23.55], [6.697, 5.632, 21.55], [5.449, 9.123, 23.131], [9.475, 5.499, 18.621], [5.122, 8.551, 18.559], [1.525, 9.431, 15.625], [0.201, 5.624, 23.124], [1.801, 2.241, 19.25], [1.224, 9.357, 19.397], [0.226, 0.628, 19.191], [2.863, 7.373, 22.019], [5.445, 5.624, 23.131], [2.248, 9.558, 17.541], [0.068, 3.283, 19.306], [8.11, 7.375, 22.032], [8.105, 0.345, 19.945], [6.696, 9.125, 21.546], [5.951, 2.373, 19.513], [3.98, 5.625, 21.731], [9.558, 3.877, 23.552], [5.323, 3.71, 16.262], [1.499, 7.376, 23.497], [7.943, 3.53, 19.901], [9.226, 5.627, 21.738], [0.758, 6.233, 19.625], [6.853, 9.231, 19.435], [2.72, 0.364, 19.854], [2.866, 3.874, 22.016], [7.122, 1.128, 15.018], [9.612, 2.264, 17.121], [1.452, 2.126, 21.533], [4.792, 6.465, 16.41], [1.499, 3.87, 23.49], [5.632, 1.768, 16.265], [2.868, 0.374, 22.016], [8.114, 3.876, 22.031], [9.559, 0.375, 23.55], [9.228, 2.127, 21.738], [0.204, 9.121, 23.123], [7.748, 7.406, 19.956], [8.116, 0.375, 22.028], [1.499, 0.371, 23.487], [9.052, 4.516, 15.78], [7.361, 5.471, 19.357], [1.45, 5.63, 21.537], [9.557, 7.372, 23.555], [6.701, 2.129, 21.544], [3.757, 9.809, 11.828], [3.81, 4.525, 17.724], [5.493, 0.127, 13.616], [2.414, 4.92, 15.032], [1.82, 2.994, 17.361], [8.306, 4.755, 13.302], [10.571, 7.273, 12.138], [1.688, 5.356, 18.26], [5.122, -0.188, 16.672], [1.294, 0.692, 14.896], [7.344, 7.464, 15.42], [4.073, 6.645, 14.184], [6.821, 5.205, 15.575], [4.252, 1.589, 14.733], [9.015, 7.496, 17.069], [1.819, 7.526, 14.729], [-0.2, 2.922, 14.229], [9.424, 1.07, 15.324], [5.596, 4.358, 19.161], [2.25, 2.581, 14.035]]}, "notes_on_the_results": {"known_limit": "Where our DFT code holds a lanthanide's 4f shell in the core, it uses pslibrary's PAW files with an added f projector. That projector was set by agreement with VASP, so a repeat in VASP isn't wholly independent. "}, "run_times": ["melt and quench of 2 cells with the learned potential PET-MAD, 64 runs (164 atoms): 3,923 to 6,856 s each on 4 vCPUs (AMD EPYC).", "r²SCAN relaxation in VASP, 127 runs (164 atoms): 1,276 to 7,498 s each on 16 vCPUs (AMD EPYC, Intel Xeon).", "HSE06 single point in VASP, 4 runs (164 atoms): 1,474 to 2,266 s each on 16 vCPUs (AMD EPYC)."]}